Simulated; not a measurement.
{"formula": "In4Se3S", "space_group": "Pmn2_1", "property": "electric field gradients and quadrupole couplings", "method": {"name": "r²SCAN+rVV10", "program": "dft", "known_error": "In our tests on 74 crystals, 83 quadrupole couplings of various elements lay typically 10% from the measured ones, and within 25% four times in five, though small ones can be far off."}, "notes": ["The gradients are for atoms at rest. Vzz is the tensor's principal value of largest size. A coupling is the size of eQVzz/h, for the isotope's tabulated quadrupole moment Q (Stone, IAEA, INDC(NDS)-0833, 2021). A site's number counts its element's sites in the structure's order.", "Spin–orbit coupling is left out, which can move the gradients at and beside In. In our tests it moved some heavy elements' by next to nothing, and Bi's in Bi₂Se₃ by over half."], "caution": "The crystal's structure or ground state is in some doubt; see the notes after the results.", "structure": {"cell": {"a": 8.095, "b": 9.687, "c": 6.522}, "sites": [["In", "2a", 0, 0.1158, 0], ["In", "2a", 0, 0.8678, 0.4914], ["In", "4b", 0.2222, 0.3385, 0.4427], ["Se", "2a", 0, 0.8589, 0.8934], ["Se", "4b", 0.2425, 0.2735, 0.892], ["S", "2a", 0, 0.1121, 0.3845]], "relaxed_in": "r²SCAN+rVV10", "starting_structure": "a calculated one from the Alexandria database"}, "values": {"sites": {"In1": {"Vzz_1e21_V_per_m2": 3.3, "asymmetry": 0.5, "Vzz_axis": "at 17° to its shortest bond (to S)", "isotope": "115In", "quadrupole_coupling_size_MHz": 61.7, "highest_NQR_line_MHz": 10.1}, "In2": {"Vzz_1e21_V_per_m2": 4.42, "asymmetry": 0.47, "Vzz_axis": "towards a neighbouring Se", "isotope": "115In", "quadrupole_coupling_size_MHz": 82.5, "highest_NQR_line_MHz": 13.5}, "In3": {"Vzz_1e21_V_per_m2": -6.22, "asymmetry": 0.32, "Vzz_axis": "at 59° to its shortest bond (to S)", "isotope": "115In", "quadrupole_coupling_size_MHz": 116, "highest_NQR_line_MHz": 19.2}, "Se1": {"Vzz_1e21_V_per_m2": -17.7, "asymmetry": 0.64}, "Se2": {"Vzz_1e21_V_per_m2": -20.4, "asymmetry": 0.31}, "S": {"Vzz_1e21_V_per_m2": -9.12, "asymmetry": 0.61, "isotope": "33S", "quadrupole_coupling_size_MHz": 15.3, "highest_NQR_line_MHz": 8.11}}}, "ground_state": {"method": "r²SCAN+rVV10", "program": "dft", "energy_above_hull_meV_per_atom": 139, "magnetic_order": "none"}, "notes_on_the_results": {"notes": ["By Löwdin's projections, In1's p orbital along the axis of Vzz holds 0.49 electrons, and the two across it 0.53 each on average; In2's p orbital along the axis of Vzz holds 0.50 electrons, and the two across it 0.53 each on average; In3's p orbital along the axis of Vzz holds 0.44 electrons, and the two across it 0.31 each on average. These counts move charge from anions to cations, so they compare only between sites with like neighbours, and to about 0.03 electron. In our tests an imbalance of under 0.2 electron followed the gradient poorly.", "The remaining notes are on the crystal's structure and ground state.", "At its size, the gap in r²SCAN+rVV10 is typically 20 to 40% too narrow, by our tests, and can be under half the real one."]}, "run_times": {"this_property": ["r²SCAN+rVV10 single point with electric field gradients (16 atoms, 72 k-points): 67 s on 4 vCPUs (AMD EPYC).", "r²SCAN+rVV10 single point (16 atoms, 72 k-points): 93 s on 4 vCPUs (AMD EPYC).", "Together these used 11 vCPU-minutes."]}}